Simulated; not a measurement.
{"formula": "Li3Pu2HfSe6", "space_group": "C2/m", "property": "electric field gradients and quadrupole couplings", "method": {"name": "r²SCAN", "program": "dft", "known_error": "In our tests on 74 crystals, none a known magnet or with a U, 83 quadrupole couplings lay typically 10% from the measured ones, but small ones can be far off, and in four salts with nearly degenerate d orbitals Fe's Mössbauer splittings were mostly 1.6 to 3 times too large."}, "notes": ["The gradients are for atoms at rest. Vzz is the tensor's principal value of largest size. A coupling is the size of eQVzz/h, for the isotope's tabulated quadrupole moment Q (Stone, IAEA, INDC(NDS)-0833, 2021). A site's number counts its element's sites in the structure's order.", "Spin–orbit coupling is left out, which can move the gradients at and beside Pu and Hf. In our tests it moved some heavy elements' by next to nothing, and Bi's in Bi₂Se₃ by over half.", "The gradients are those of the magnetic state, whose order, uneven filling of the orbitals or slight distortion can give a site a gradient or an asymmetry that the structure's symmetry forbids. Where it makes a site's atoms differ, the largest is given. An NQR line leaves out the hyperfine field of that order, which would split it.", "The remaining notes are on the crystal's structure and ground state.", "A partly filled 5f shell has several states in r²SCAN, and a calculation can end in one that is up to 0.1 eV per atom above the lowest, with another gap and another ranking of the magnetic orders. In our tests, r²SCAN's volumes for metals with moments on plutonium ran from 6% too small to 10% too large.", "The ground state's moments on plutonium are the spins alone, without the orbital moments that spin–orbit coupling brings. The real moments on plutonium, and their order, may be quite different, and in many such metals they vanish.", "DFT can miss strong correlation in the 5f bands of plutonium, so the real states at the Fermi level may be quite different.", "r²SCAN can give a metal moments that are too large, or that the real one lacks, and can choose the wrong order."], "caution": "Some of these results are doubtful; see the notes after them.", "values": {"sites": {"Li1": {"Vzz_1e21_V_per_m2": 0.07, "asymmetry": 0.03, "Vzz_axis": "towards a neighbouring Se", "isotope": "7Li", "quadrupole_coupling_size_MHz": 0.064, "highest_NQR_line_MHz": 0.032}, "Li2": {"Vzz_1e21_V_per_m2": -0.06, "asymmetry": 0.16, "Vzz_axis": "towards a neighbouring Se", "isotope": "7Li", "quadrupole_coupling_size_MHz": 0.053, "highest_NQR_line_MHz": 0.027}, "Pu": {"Vzz_1e21_V_per_m2": null}, "Hf": {"Vzz_1e21_V_per_m2": -4.1, "asymmetry": 0.14, "isotope": "177Hf", "quadrupole_coupling_size_MHz": 334, "highest_NQR_line_MHz": 71.4}, "Se1": {"Vzz_1e21_V_per_m2": 5.28, "asymmetry": 0.07}, "Se2": {"Vzz_1e21_V_per_m2": 4.6, "asymmetry": 0.08}}}, "structure": {"cell": {"a": 7.017, "b": 12.357, "c": 6.844, "beta": 109.54}, "sites": [["Li", "2a", 0, 0, 0], ["Li", "4g", 0, 0.3494, 0], ["Pu", "4h", 0, 0.1682, 0.5], ["Hf", "2d", 0, 0.5, 0.5], ["Se", "4i", 0.2669, 0, 0.7462], ["Se", "8j", 0.2351, 0.3468, 0.7521]], "relaxed_in": "r²SCAN", "starting_structure": "a calculated one from the Alexandria database"}, "ground_state": {"method": "r²SCAN", "program": "dft", "energy_above_hull_meV_per_atom": 31, "magnetic_order": "ferromagnetic", "kind_of_order_is_decided_in_this_method": false}, "notes_on_the_results": {"notes": ["In 10²¹ V/m², Vzz comes out as +12.6 (asymmetry 0.17) at Pu. That isn't given as a value, since the f shell may be partly filled, and this calculation can't be relied on for which of its orbitals are filled.", "At Hf, Se1 and Se2, a coarser mesh of k-points may change the gradient by up to a quarter, or by 0.04 × 10²¹ V/m² where it is small.", "The remaining notes are on the crystal's structure and ground state.", "The magnetic order is undecided, since the lowest states are too close to rank with confidence."]}, "run_times": {"this_property": ["r²SCAN single point with electric field gradients, 2 runs (12 atoms, spin-polarised): 3.4 min (320 k-points) and 5.7 min (810 k-points) on 16 vCPUs (Intel Xeon)."]}}